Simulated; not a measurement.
{"formula": "RhPb", "space_group": "P6/mmm", "property": "surface energy and work function", "of": {"face": "(0 0 0 1)", "terminations": ["2 Pb, with Rh3Pb at 2.23 Å beneath it as cut", "Rh3Pb, with 2 Pb at 2.23 Å beneath it as cut"]}, "method": {"name": "r²SCAN on a slab", "program": "dft", "known_error": "In our r²SCAN tests, work functions were 0.2 eV too low on average and up to 0.7 (37 faces of 16 crystals), and five elements' mean surface energies within 21% of measurement; compounds' are untested."}, "notes": ["The surface stress is rough: in our test on one face of a metal, it went from 0.8 to 1.9 N/m with the mesh and the thickness.", "The cut breaks 21.3 Rh–Pb (2.77 Å) bonds per nm², for the two new faces together.", "The slab's two sides differ, so its energy and stress are their means, and any pair of numbers is in the order of the terminations.", "The slab is bare and stoichiometric. A learned potential (PET-OMat) chose its cut and starting positions, from which r²SCAN relaxed it, with its middle held. A reconstruction may have been missed, and no other thickness was tried.", "The values leave out spin–orbit coupling.", "The remaining notes are on the crystal's structure and ground state.", "A real form can lie above another if it is made at high pressure or temperature. DFT can also misrank two forms, as r²SCAN puts rutile above anatase, and hcp Co above bcc."], "caution": "The crystal's structure or ground state is in some doubt; see the notes after the results.", "values": {"mean_surface_energy_J_per_m2": 0.94, "work_function_eV": [4.09, 4.47], "mean_tensile_surface_stress_averaged_over_directions_N_per_m": 2.0, "outer_atoms_move_out_from_slab_middle_A": [{"Pb": 0.05}, {"Rh": -0.11, "Pb": 0.25}]}, "structure": {"cell": {"a": 5.705, "c": 4.458}, "sites": [["Rh", "3f", 0.5, 0, 0], ["Pb", "1a", 0, 0, 0], ["Pb", "2d", "1/3", "2/3", 0.5]], "relaxed_in": "r²SCAN", "starting_structure": "a measured one from the Crystallography Open Database", "slab": {"atoms": 18, "thickness_A": 13.4, "surface_cell": {"a": 5.71, "b": 5.71, "gamma": 120.0}}}, "ground_state": {"method": "r²SCAN", "program": "dft", "energy_above_hull_meV_per_atom": 9, "magnetic_order": "none"}, "notes_on_the_results": {"notes": ["Another cut of this face gives 0.94 J/m².", "The remaining notes are on the crystal's structure and ground state.", "The crystal lies 9 meV per atom above another structure of this formula, one from our own calculations in space group P-62m."]}, "run_times": {"this_property": ["The learned potential PET-OMat, first guess at the structure, which DFT may not use (6 atoms): 8 s on 4 vCPUs (AMD EPYC).", "The learned potential PET-OMat, screening and relaxations of candidate slabs, 3 runs (at most 112 atoms): from 47 s (1 face) to 3.3 min (12 faces) on 16 vCPUs (AMD EPYC), summing to 5.2 min.", "r²SCAN relaxation in a fixed cell, 6 runs (cell with vacuum): from 13 s (18 atoms, 49 k-points, 4 steps) to 88 s (60 atoms, 21 k-points, 6 steps) on 16 vCPUs (AMD EPYC), summing to 4.5 min.", "r²SCAN single point, 4 runs: from 14 s (6 atoms, 1,500 k-points) to 51 s (6 atoms, 1,820 k-points) on 4 vCPUs (AMD EPYC), summing to 2.3 min.", "r²SCAN single point, 8 runs: from 20 s (12 atoms, 900 k-points) to 3.7 min (30 atoms, 100 k-points, cell with vacuum) on 16 vCPUs, summing to 8.8 min.", "Together these used 5.1 vCPU-hours.", "These runs were for 6 cuts of its faces together."]}}